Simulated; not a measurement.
{"formula": "Y2HfCo", "space_group": "Pnma", "property": "electric field gradients and quadrupole couplings", "method": {"name": "r²SCAN", "program": "dft", "known_error": "In our tests on 74 crystals, 83 quadrupole couplings of various elements lay typically 10% from the measured ones, and within 25% four times in five, though small ones can be far off."}, "notes": ["The gradients are for atoms at rest. Vzz is the tensor's principal value of largest size. A coupling is the size of eQVzz/h, for the isotope's tabulated quadrupole moment Q (Stone, IAEA, INDC(NDS)-0833, 2021).", "Spin–orbit coupling is left out, which can move the gradients at and beside Hf. In our tests it moved some heavy elements' by next to nothing, and Bi's in Bi₂Se₃ by over half.", "The remaining notes are on the crystal's structure and ground state.", "r²SCAN puts the magnetic metals Cr, Fe and Co too low in energy beside many of their compounds, so one that has been made can seem unstable, most of all where that element is among its competing phases."], "caution": "Some of these results are doubtful; see the notes after them.", "values": {"sites": {"Y": {"Vzz_1e21_V_per_m2": -6.11, "asymmetry": 0.53}, "Hf": {"Vzz_1e21_V_per_m2": -15.2, "asymmetry": 0.29, "isotope": "177Hf", "quadrupole_coupling_size_MHz": 1235, "highest_NQR_line_MHz": 262}, "Co": {"Vzz_1e21_V_per_m2": -8.39, "asymmetry": 0.58, "Vzz_axis": "along b", "isotope": "59Co", "quadrupole_coupling_size_MHz": 85.2, "highest_NQR_line_MHz": 17.6}}}, "structure": {"cell": {"a": 6.568, "b": 9.329, "c": 6.166}, "sites": [["Y", "8d", 0.1836, 0.0664, 0.1827], ["Hf", "4c", 0.0514, 0.25, 0.6489], ["Co", "4c", 0.3894, 0.25, 0.4899]], "relaxed_in": "r²SCAN", "starting_structure": "a guess, made by putting other elements into a known structure and scaling its cell"}, "ground_state": {"method": "r²SCAN", "program": "dft", "energy_above_hull_meV_per_atom": 208, "magnetic_order": "none"}, "notes_on_the_results": {"notes": ["By Löwdin's projections, Co's d orbitals hold 7.96 electrons, and dxy + dx²−y² − (dxz + dyz)/2 − dz² is −0.06, with z along the axis of Vzz. These counts move charge from anions to cations, so they compare only between sites with like neighbours, and to about 0.03 electron. A positive imbalance makes Vzz more positive, but uneven p orbitals, which aren't counted, often outweigh it.", "At Y and Hf, a coarser mesh of k-points may change the gradient by up to a quarter, or by 0.04 × 10²¹ V/m² where it is small."]}, "run_times": {"this_property": ["r²SCAN single point with electric field gradients, 2 runs (16 atoms): 26 s (240 k-points) and 48 s (490 k-points) on 16 vCPUs (Intel Xeon).", "r²SCAN single point (16 atoms, 240 k-points): 47 s on 16 vCPUs (Intel Xeon).", "Together these used 32 vCPU-minutes."]}}